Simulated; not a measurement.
{"formula": "TlHgGaF6", "space_group": "P312", "property": "band gap", "method": {"name": "HSE06, without phonons or spin–orbit coupling, but for the values that name the coupling", "program": "dft", "known_error": "In our tests on 31 oxides and halides of Zn, Cd, Ga, In, Ge, Sn or Sb, HSE06's gap was nearly always narrower than the measured one, by 0.55 eV on average."}, "notes": ["HSE06's band edges were sought on its k-mesh, at points where the ground state's bands lie at or near their edges, and where its own levels pointed to a narrower gap. So a place that symmetry doesn't fix is usually taken from those bands, and is only rough.", "The change that spin–orbit coupling makes to the gap is from HSE06 made self-consistent with it.", "In our tests on five halides of Tl or Pb, HSE06's gap with the coupling was 0.4 to 1.0 eV narrower than the measured one.", "Coordinates of k are in the reciprocal axes of the conventional cell."], "values": {"band_gap_eV": 3.89, "gap_type": "indirect", "valence_top_at": "near k = (0.66, −0.32, 0.2)", "conduction_bottom_at": "A", "least_direct_gap_eV": 4.16, "least_direct_gap_at": "A", "band_gap_with_spin_orbit_eV": 3.87, "least_direct_gap_with_spin_orbit_eV": 4.14}, "structure": {"cell": {"a": 5.726, "c": 5.65}, "sites": [["Tl", "1a", 0, 0, 0], ["Hg", "1d", "1/3", "2/3", 0.5], ["Ga", "1f", "2/3", "1/3", 0.5], ["F", "6l", 0.4016, 0.0525, 0.6914]], "relaxed_in": "r²SCAN", "starting_structure": "a calculated one from the Alexandria database"}, "ground_state": {"method": "r²SCAN", "program": "dft", "energy_above_hull_meV_per_atom": 36, "band_gap_eV": 3.02, "band_gap_with_spin_orbit_eV": 2.99, "magnetic_order": "none"}, "run_times": {"this_property": ["HSE06 single point with band energies, 2 runs (9 atoms): 12 s (3×3×3 k-mesh, bands at 2 k-points) and 15 s (4×4×4 k-mesh, bands at 1 k-point) on 16 vCPUs (AMD EPYC).", "HSE06+SOC single point with band energies (9 atoms, 3×3×3 k-mesh, bands at 2 k-points): 80 s on 16 vCPUs (AMD EPYC).", "Together these used 29 vCPU-minutes."]}}